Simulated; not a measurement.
{"formula": "Pd3Au2Zn2", "space_group": "R-3m", "property": "relaxed structure and formation energy", "method": {"name": "r²SCAN", "program": "dft", "known_error": "On alloys and other crystals with few anions or none in our tests, it missed measured formation enthalpies by 0.05 eV per atom and volumes by 1.5% on average. Its competing phases and elements may have used any of our builds. Put on one zero, their energies agreed within 0.13 meV per atom in nine of ten, but about one magnetic run in fifty ended in another state."}, "notes": ["A learned potential took the relaxation's first steps, and DFT finished it. No distortion of lower symmetry was looked for, except any that an order of spins or orbitals brings, so the crystal may be unstable against one.", "The values with spin–orbit coupling rest on a further run, with no atom moved. All the others leave it out.", "The hull is built from a list of measured and predicted phases of these elements, in the same method. Most of those were relaxed by a learned potential and then loosely by DFT, which in a few left the potential's cell as it was.", "In our tests the cohesive energies of 22 transition metals missed by 0.4 eV per atom on average, and a compound carries its elements' errors in proportion.", "The states at the Fermi level are averaged over about 0.1 eV.", "A label such as Pd1 counts that element's sites, in the structure's order.", "The formation energy is relative to fcc Pd (ferromagnetic in r²SCAN, unlike the real metal; the moments lower that metal by about 10 meV per Pd atom), fcc Au and hcp Zn.", "Our list of phases has no other structure of this formula, so none was compared."], "caution": "Some of these results are doubtful; see the notes after them.", "values": {"formation_energy_eV_per_atom": -0.319, "energy_above_hull_meV_per_atom": 85, "cohesive_energy_eV_per_atom": 3.47, "band_gap_eV": 0.0, "states_at_fermi_level_per_eV_per_atom": 0.28, "unenhanced_sommerfeld_coefficient_mJ_per_K2_per_mol_of_atoms": 0.67, "density_g_per_cm3": 12.41, "volume_Å3_per_atom": 16.14, "magnetic_order": "none", "formation_energy_with_spin_orbit_eV_per_atom": -0.316, "band_gap_with_spin_orbit_eV": 0.0, "states_at_fermi_level_with_spin_orbit_per_eV_per_atom": 0.29, "dimensions_of_bonding": 3, "is_polar": false, "nearest_neighbours_Å": {"Pd–Zn": 2.51, "Pd–Au": 2.76}, "neighbours": {"Pd1": "6 Zn at 2.73 Å, 2 Au at 2.78 Å and 6 Pd at 2.90 Å", "Pd2": "4 Zn (3 at 2.51 and 1 at 2.61 Å), 4 Au (1 at 2.76 and 3 at 2.80 Å) and 3 Pd at 2.90 Å", "Au": "5 Pd (1 at 2.76, 1 at 2.78 and 3 at 2.80 Å), 3 Au at 2.89 Å and 3 Zn at 2.99 Å", "Zn": "7 Pd (3 at 2.51, 1 at 2.61 and 3 at 2.73 Å) and 3 Au at 2.99 Å"}, "shortest_distances_of_other_pairs_Å": {"Zn–Zn": 3.35}, "lowest_mixture_of_other_formulas": [{"formula": "Pd2Au2Zn", "space_group": "I4/mmm", "share_of_atoms": 0.556, "formation_energy_eV_per_atom": -0.325, "structure_is_by_analogy": true}, {"formula": "Pd6AuZn5", "space_group": "Immm", "share_of_atoms": 0.381, "formation_energy_eV_per_atom": -0.536, "structure_is_from": "Alexandria"}, {"formula": "PdAu2Zn", "space_group": "P4/mmm", "share_of_atoms": 0.064, "formation_energy_eV_per_atom": -0.312, "structure_is_from": "Alexandria"}], "energy_above_that_mixture_meV_per_atom": 85}, "structure": {"cell": {"a": 4.308, "c": 21.086}, "sites": [["Pd", "3a", 0, 0, 0], ["Pd", "6c", 0, 0, 0.2629], ["Au", "6c", 0, 0, 0.1318], ["Zn", "6c", 0, 0, 0.3866]], "relaxed_in": "r²SCAN", "before_relaxation": {"source": "a calculated one from the Alexandria database", "space_group": "C2/m", "cell": {"a": 7.596, "b": 4.426, "c": 7.251, "beta": 111.17}, "sites": [["Pd", "2a", 0, 0, 0], ["Pd", "4i", 0.2755, 0, 0.8252], ["Au", "4i", 0.1344, 0, 0.4026], ["Zn", "4i", 0.4066, 0, 0.2223]]}}, "notes_on_the_results": {"notes": ["The crystal's relaxation moved far from the starting structure.", "The crystal's relaxation began in space group C2/m with 7 atoms in the primitive cell, and ended within 0.03 Å of the higher symmetry of space group R-3m.", "No lower state came from starting with parallel spins."]}, "run_times": {"relaxation_and_ground_state": ["The learned potential PET-MAD, first guess at the structure, which DFT may not use (7 atoms): 11 s on 4 vCPUs (Intel Xeon).", "r²SCAN single point, 4 runs (7 atoms): from 16 s (84 k-points, spin-polarised) to 28 s (256 k-points, spin-polarised, light settings) on 4 vCPUs (Intel Xeon), summing to 87 s.", "r²SCAN relaxation, 2 runs (7 atoms): 26 s (800 k-points, 6 steps) and 44 s (360 k-points, 12 steps) on 16 vCPUs (Intel Xeon).", "r²SCAN single point with band energies (7 atoms, 405 k-points, bands at 516 k-points): 18 s on 16 vCPUs (Intel Xeon).", "r²SCAN single point with density of states (7 atoms, 192 k-points, 1,536-point k-mesh for the density of states): 12 s on 16 vCPUs (Intel Xeon).", "r²SCAN+SOC single point with density of states (7 atoms, 192 k-points, 1,536-point k-mesh for the density of states): 54 s on 16 vCPUs (Intel Xeon).", "Together these used 48 vCPU-minutes."]}}